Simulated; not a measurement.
{"formula": "Pd4Sn3Ge", "space_group": "Pm", "property": "Mössbauer parameters", "of": {"nucleus": "119Sn"}, "method": {"name": "r²SCAN", "program": "dft", "known_error": "In our tests its isomer shifts missed 27 measured ones by 0.12 mm/s on average, and its splittings were typically a quarter off, and too large for tin(II)."}, "notes": ["The parameters are for atoms at rest. Velocities are for the γ ray of 23.87 keV. The splitting has the sign of eQVzz, for the excited level's tabulated quadrupole moment Q of −132 mb (Stone, IAEA, INDC(NDS)-0833, 2021). A site's number counts its element's sites in the structure's order.", "The isomer shift is against CaSnO₃ or SnO₂, from the density at the nucleus by a straight line that is fitted to the measured shifts of 27 sites. How well it ranks similar crystals hasn't been tested.", "Spin–orbit coupling is left out, which can move the gradients at and beside Sn. In our tests it moved some heavy elements' by next to nothing, and Bi's in Bi₂Se₃ by over half."], "structure": {"cell": {"a": 6.073, "b": 3.812, "c": 6.45, "beta": 90.26}, "sites": [["Pd", "1a", 0, 0, 0], ["Pd", "1a", 0.4711, 0, 0.109], ["Pd", "1b", 0.0044, 0.5, 0.6013], ["Pd", "1b", 0.4915, 0.5, 0.473], ["Sn", "1a", 0.3056, 0, 0.707], ["Sn", "1a", 0.8031, 0, 0.3795], ["Sn", "1b", 0.69, 0.5, 0.8875], ["Ge", "1b", 0.186, 0.5, 0.211]], "relaxed_in": "r²SCAN", "starting_structure": "a calculated one from the Open Quantum Materials Database"}, "values": {"sites": {"Sn1": {"isomer_shift_mm_per_s": 1.92, "quadrupole_splitting_mm_per_s": 0.63, "Vzz_1e21_V_per_m2": -7.12, "asymmetry": 0.62, "Vzz_axis": "towards a neighbouring Pd"}, "Sn2": {"isomer_shift_mm_per_s": 1.93, "quadrupole_splitting_mm_per_s": 0.71, "Vzz_1e21_V_per_m2": -8.25, "asymmetry": 0.52, "Vzz_axis": "towards a neighbouring Pd"}, "Sn3": {"isomer_shift_mm_per_s": 2.01, "quadrupole_splitting_mm_per_s": 0.9, "Vzz_1e21_V_per_m2": -9.94, "asymmetry": 0.78, "Vzz_axis": "at 13° to its shortest bond (to Pd)"}}, "mean_isomer_shift_mm_per_s": 1.95}, "ground_state": {"method": "r²SCAN", "program": "dft", "energy_above_hull_meV_per_atom": 13, "magnetic_order": "none"}, "notes_on_the_results": {"notes": ["By Löwdin's projections, Sn1's valence shell holds 1.44 s and 2.60 p electrons, of which the p orbital along the axis of Vzz holds 0.92 electrons, and the two across it 0.84 each on average; Sn2's valence shell holds 1.45 s and 2.57 p electrons, of which the p orbital along the axis of Vzz holds 0.92 electrons, and the two across it 0.83 each on average; Sn3's valence shell holds 1.48 s and 2.56 p electrons, of which the p orbital along the axis of Vzz holds 0.92 electrons, and the two across it 0.82 each on average. These counts move charge from anions to cations, so they compare only between sites with like neighbours, and to about 0.03 electron. In our tests an imbalance of under 0.2 electron followed the gradient poorly. In a few test crystals an s electron was worth about +3.6 mm/s of shift, and a p electron −0.4."]}, "run_times": {"this_property": ["r²SCAN single point with electric field gradients, 2 runs (8 atoms): 36 s (1,260 k-points) and 67 s (2,700 k-points) on 16 vCPUs (AMD EPYC).", "r²SCAN single point (8 atoms, 560 k-points): 26 s on 16 vCPUs (AMD EPYC).", "Together these used 34 vCPU-minutes."]}}